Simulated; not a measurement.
{"formula": "Ba2Mn2OSe2F2", "space_group": "I4/mmm", "property": "shifts of the vibrations at Γ with pressure", "method": {"name": "harmonic modes at Γ, from force constants by displacements in r²SCAN, in cells with 2% less and more volume, with the shape and atoms relaxed, in the same magnetic order", "program": "The DFT code, with our own scripts for the modes and their slopes", "known_error": "We haven't tested a magnet's slopes against measurement, but in 14 insulators without moments, half of 62 measured slopes, all under 10 cm⁻¹ per GPa, were met within 0.4."}, "notes": ["A Grüneisen parameter is −d ln ν/d ln V, and a slope is that times the frequency over the bulk modulus, both at zero pressure and 0 K.", "In our tests, two codes' Grüneisen parameters differed by up to 0.15 for lines above 170 cm⁻¹, and mostly by up to 0.4 for those from 90 to 150, and none under 90 was compared. For a line near 90 cm⁻¹ that pressure softens fast, they were −5.9 and −4.4.", "Polar modes are taken at their transverse frequencies.", "The remaining notes are on the crystal's structure and ground state.", "r²SCAN can choose the wrong magnetic order, or give one to a crystal that really has none."], "caution": "The crystal's structure or ground state is in some doubt; see the notes after the results.", "values": {"highest_mode_slope_cm-1_per_GPa": 9.9, "highest_mode_gruneisen_parameter": 1.72, "least_gruneisen_parameter_of_modes_from_50_cm-1": 0.11, "modes": [{"frequency_cm-1": 68, "symmetry": "A2u", "allowed_in": "infrared", "gruneisen_parameter": 3.1, "slope_cm-1_per_GPa": 3.5, "kinetic_energy_and_motion": "Ba 46%, Se 24%, Mn 16%"}, {"frequency_cm-1": 70, "symmetry": "Eu", "allowed_in": "infrared", "gruneisen_parameter": 2.6, "slope_cm-1_per_GPa": 3.0, "kinetic_energy_and_motion": "Mn 61%, Ba 30%"}, {"frequency_cm-1": 78, "symmetry": "Eg", "allowed_in": "Raman", "gruneisen_parameter": 1.2, "slope_cm-1_per_GPa": 1.4, "kinetic_energy_and_motion": "Ba 69%, Se 30%"}, {"frequency_cm-1": 93, "symmetry": "B2u", "allowed_in": "neither Raman nor infrared", "gruneisen_parameter": 2.2, "slope_cm-1_per_GPa": 3.3, "kinetic_energy_and_motion": "Mn 100%"}, {"frequency_cm-1": 116, "symmetry": "Eu", "allowed_in": "infrared", "gruneisen_parameter": 2.7, "slope_cm-1_per_GPa": 5.1, "kinetic_energy_and_motion": "Se 70%, Mn 17%"}, {"frequency_cm-1": 121, "symmetry": "Eg", "allowed_in": "Raman", "gruneisen_parameter": 2.3, "slope_cm-1_per_GPa": 4.5, "kinetic_energy_and_motion": "Se 70%, Ba 29%"}, {"frequency_cm-1": 130, "symmetry": "A1g", "allowed_in": "Raman", "gruneisen_parameter": 1.1, "slope_cm-1_per_GPa": 2.3, "kinetic_energy_and_motion": "Ba 79%, Se 21%"}, {"frequency_cm-1": 151, "symmetry": "A2u", "allowed_in": "infrared", "gruneisen_parameter": 1.8, "slope_cm-1_per_GPa": 4.3, "kinetic_energy_and_motion": "Se 44%, Mn 37%"}, {"frequency_cm-1": 163, "symmetry": "Eu", "allowed_in": "infrared", "gruneisen_parameter": 0.6, "slope_cm-1_per_GPa": 1.6, "kinetic_energy_and_motion": "Mn 96%"}, {"frequency_cm-1": 173, "symmetry": "A1g", "allowed_in": "Raman", "gruneisen_parameter": 0.97, "slope_cm-1_per_GPa": 2.7, "kinetic_energy_and_motion": "Se 79%, Ba 21%"}, {"frequency_cm-1": 206, "symmetry": "Eu", "allowed_in": "infrared", "gruneisen_parameter": 1.83, "slope_cm-1_per_GPa": 6.1, "kinetic_energy_and_motion": "F 88%"}, {"frequency_cm-1": 210, "symmetry": "B1g", "allowed_in": "Raman", "gruneisen_parameter": 1.81, "slope_cm-1_per_GPa": 6.1, "kinetic_energy_and_motion": "F 100%"}, {"frequency_cm-1": 231, "symmetry": "A2u", "allowed_in": "infrared", "gruneisen_parameter": 0.11, "slope_cm-1_per_GPa": 0.4, "kinetic_energy_and_motion": "O 48%, F 36%"}, {"frequency_cm-1": 262, "symmetry": "Eg", "allowed_in": "Raman", "gruneisen_parameter": 1.15, "slope_cm-1_per_GPa": 4.8, "kinetic_energy_and_motion": "F 98%"}, {"frequency_cm-1": 313, "symmetry": "A2u", "allowed_in": "infrared", "gruneisen_parameter": 0.6, "slope_cm-1_per_GPa": 3.0, "kinetic_energy_and_motion": "F 52%, O 22%, Mn 15%"}, {"frequency_cm-1": 358, "symmetry": "Eu", "allowed_in": "infrared", "gruneisen_parameter": 1.72, "slope_cm-1_per_GPa": 9.9, "kinetic_energy_and_motion": "O 91%; stretches Mn–O"}], "bulk_modulus_GPa": 62, "percent_change_of_axes_for_1_percent_of_volume": {"a": 0.2, "c": 0.6}}, "structure": {"cell": {"a": 4.239, "c": 19.886}, "sites": [["Ba", "4e", 0, 0, 0.1715], ["Mn", "4c", 0, 0.5, 0], ["O", "2a", 0, 0, 0], ["Se", "4e", 0, 0, 0.4073], ["F", "4d", 0, 0.5, 0.25]], "relaxed_in": "r²SCAN", "starting_structure": "a calculated one from the Materials Project"}, "ground_state": {"method": "r²SCAN", "program": "dft", "energy_above_hull_meV_per_atom": 0, "magnetic_order": "antiferromagnetic"}, "notes_on_the_results": {"notes": ["A separate calculation of its harmonic spectrum, by frozen waves, found no imaginary mode at its own wavevectors.", "The remaining notes are on the crystal's structure and ground state.", "Without a U, the gap in r²SCAN of a compound with moments on an open d shell can be several times too narrow."]}, "run_times": {"this_property": ["r²SCAN relaxation in a fixed cell, 5 runs (9 atoms, 243 k-points, spin-polarised): from 13 s (2 steps) to 19 s (3 steps) on 16 vCPUs (AMD EPYC), summing to 74 s.", "r²SCAN finite-difference Γ-point phonons with their ground state, 3 runs (9 atoms, 100 k-points, spin-polarised): 83 to 84 s each on 16 vCPUs (AMD EPYC), summing to 4.2 min.", "Together these used 87 vCPU-minutes."]}}